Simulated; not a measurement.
{"formula": "RbSrPO4", "space_group": "Pnma", "property": "Seebeck coefficient against doping and temperature", "of": {"carriers": "electrons"}, "method": {"name": "Boltzmann equation at a constant relaxation time, on HSE06's bands with spin–orbit coupling, as our own script fitted them to its levels and r²SCAN's", "program": "The DFT code and BoltzTraP2 26.3.1", "known_error": "In our only tests with gaps over 1 eV in r²SCAN, on three oxides and TiCoSb, whose gaps reach 2.2 eV, it fell short of all 14 measured coefficients, typically by a third. Our checks add no k-points between the lines that a note describes, so a value can occasionally be off by several times what they show, above all where many bands cross near an edge, as in a supercell."}, "notes": ["Each mass is that of one parabolic band with as many electrons and the same conductivity or Seebeck coefficient.", "The values without an axis are for grains of all orientations side by side.", "While one sign of carrier conducts, the coefficient depends on how the relaxation time changes with energy, and not on its length. The second set of values has scattering in proportion to the density of states, which in doped crystals missed measurements by more, nearly always falling short, and sometimes had the wrong sign.", "The highest power factor is sought among the dopings of 10¹⁷ to 10²¹ per cm³ that give the coefficient the carriers' own sign, and leave the Fermi level within 0.5 eV of the gap.", "Doping only moves the Fermi level in the static crystal's bands, which is crude at 10²¹ per cm³. Phonon drag and polarons are left out, and whether the crystal can be so doped or so heated isn't calculated.", "The remaining notes are on the crystal's structure and ground state.", "The gap in r²SCAN is typically 20 to 30% too narrow, by our tests."], "caution": "The crystal's structure or ground state is in some doubt; see the notes after the results.", "structure": {"cell": {"a": 7.519, "b": 5.612, "c": 9.753}, "sites": [["Rb", "4c", 0.1499, 0.25, 0.0862], ["Sr", "4c", -0.0002, 0.25, 0.6947], ["P", "4c", 0.2233, 0.25, 0.4164], ["O", "4c", 0.0187, 0.25, 0.4238], ["O", "4c", 0.2989, 0.25, 0.5647], ["O", "8d", 0.2139, 0.5232, 0.8397]], "relaxed_in": "r²SCAN", "starting_structure": "a calculated one from the Materials Cloud three-dimensional crystals database, as copied in the data set Massive Atomic Diversity"}, "values": {"net_doping_per_cm3": [1e+18, 1e+19, 1e+20, 1e+21], "seebeck_coefficient_microvolt_per_K": {"300 K": [-388, -198, -61, null], "600 K": [-477, -282, -113, null], "900 K": [-531, -334, -153, null]}, "seebeck_coefficient_with_scattering_by_density_of_states_microvolt_per_K": {"300 K": [-345, -158, -39, null], "600 K": [-431, -237, -78, null], "900 K": [-482, -286, -111, null]}, "seebeck_coefficient_by_axis_microvolt_per_K": {"a": {"300 K": [null, -197, -61, null], "600 K": [-477, -282, -112, null], "900 K": [-530, -333, -152, null]}, "b": {"300 K": [-388, -198, -62, null], "600 K": [-478, -283, -114, null], "900 K": [-532, -335, -154, null]}, "c": {"300 K": [null, null, -61, null], "600 K": [-477, -282, -112, null], "900 K": [-530, -334, -152, null]}}, "conductivity_over_relaxation_time_1e18_per_ohm_m_s": {"300 K": [0.063, 0.63, 6.0, null], "600 K": [0.062, 0.62, 5.9, null], "900 K": [0.06, 0.6, 5.8, null]}, "conductivity_over_relaxation_time_by_axis_1e18_per_ohm_m_s": {"a": {"300 K": [null, 0.61, 5.8, null], "600 K": [0.059, 0.59, 5.7, null], "900 K": [0.058, 0.57, 5.6, null]}, "b": {"300 K": [0.066, 0.66, 6.3, null], "600 K": [0.065, 0.64, 6.3, null], "900 K": [0.063, 0.63, 6.2, null]}, "c": {"300 K": [null, null, 6.0, null], "600 K": [0.061, 0.61, 5.9, null], "900 K": [0.06, 0.59, 5.8, null]}}, "fermi_level_above_the_conduction_band_bottom_eV": {"300 K": [-0.05, 0.02, 0.17, null], "600 K": [-0.16, -0.03, 0.16, null], "900 K": [-0.29, -0.1, 0.13, null]}, "conductivity_mass_in_electron_masses": {"300 K": [0.44, 0.45, 0.47, null], "600 K": [0.46, 0.46, 0.47, null], "900 K": [0.47, 0.47, 0.48, null]}, "seebeck_mass_in_electron_masses": {"300 K": [0.44, 0.44, 0.45, null], "600 K": [0.44, 0.44, 0.45, null], "900 K": [0.45, 0.45, 0.45, null]}, "highest_power_factor_over_relaxation_time_1e10_W_per_m_K2_s": {"300 K": 2.7, "600 K": 7.7, "900 K": 14}, "doping_at_that_power_factor_per_cm3": {"300 K": 3e+19, "600 K": 7e+19, "900 K": 1e+20}, "seebeck_coefficient_at_that_power_factor_microvolt_per_K": {"300 K": -132, "600 K": -134, "900 K": -137}, "gap_of_these_bands_eV": 7.05}, "ground_state": {"method": "r²SCAN", "program": "dft", "energy_above_hull_meV_per_atom": 0, "magnetic_order": "none"}, "notes_on_the_results": {"notes": ["The bands are r²SCAN's, corrected by a fit to HSE06's own levels at 36 k-points. Near the edges the fit misses a point that is left out of it by about 2 meV, on average.", "The bands have a gap of 7.05 eV, against a gap of 6.06 eV in r²SCAN with spin–orbit coupling.", "Within 0.3 eV of their bottom, the conduction bands have minima at Γ (one valley).", "The sums count the calculated bands' states within 1.2 eV of the band edges, with BoltzTraP2's limit on the Fermi function's argument (fd._FD_XMAX) set to 60. For the second set, our script finds the mean squared velocity at each energy in bins of 0.005 meV, on up to eight randomly shifted k-meshes.", "BoltzTraP2 interpolated the bands from 246 k-points that symmetry leaves distinct, and misses further points near the edges by about 1 meV. The crystal's lattice planes lie up to 9.8 Å apart, so each k-point near a band edge was put on a line of 12 across the zone, at right angles to those planes. As a check, the sums were repeated with lines of half as many, and with a Fourier series that is smoother from one line to the next, each time with other random shifts. That changes the given tables of Seebeck coefficients and conductivities by 5% or less, with a coefficient's size taken as at least 86 μV/K and at most 500. Any that it changes by over 5%, or doesn't give, is null, as is an axis's coefficient wherever its conductivity is. So is any mass or power factor that rests on one, or itself changes by over 10%, or whose best doping isn't settled.", "A Seebeck coefficient is also null where the Fermi level would lie over 0.5 eV beyond the gap, which wasn't calculated.", "The remaining notes are on the crystal's structure and ground state.", "Learned potentials relaxed some other structures of this formula and put them higher, and DFT didn't calculate them, so one may still be lower."]}, "run_times": {"this_property": ["r²SCAN+SOC single point with band energies, 4 runs (28 atoms, 24 k-points): from 19 s (bands at 6 k-points) to 91 s (bands at 49 k-points) on 16 vCPUs, summing to 3.4 min.", "Gaussian-process model of a hybrid's correction to the bands, 3 runs: 1 to 2 s each on 4 vCPUs (AMD EPYC), summing to 4 s.", "HSE06+SOC single point with band energies, 4 runs (28 atoms, 12 k-points, light settings): from 63 s to 2.2 min (both of those: bands at 9 k-points) on 32 vCPUs, summing to 7.0 min.", "r²SCAN+SOC single point with band energies, 3 runs (28 atoms, 24 k-points): from 65 s (bands at 56 k-points) to 90 s (bands at 57 k-points) on 16 vCPUs (Intel Xeon), summing to 3.8 min.", "BoltzTraP2, band interpolation and Boltzmann transport, 3 runs (28 atoms, 14 bands): from 16 s (175 irreducible k-points) to 23 s (246 irreducible k-points) on 4 vCPUs (AMD EPYC), summing to 55 s.", "BoltzTraP2, band interpolation and search for valleys (28 atoms, 14 bands, 82 irreducible k-points): 2 s on 4 vCPUs (AMD EPYC).", "Together these used 5.7 vCPU-hours."]}}